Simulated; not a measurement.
{"formula": "HgZn3Se4", "space_group": "Pmn2_1", "property": "shifts of the vibrations at Γ with pressure", "method": {"name": "harmonic modes at Γ, from force constants by displacements in r²SCAN+rVV10, in cells with 2% less and more volume, with the shape and atoms relaxed", "program": "The DFT code, with our own scripts for the modes and their slopes", "known_error": "In our tests on 14 insulators without moments, half of 62 measured slopes, all under 10 cm⁻¹ per GPa, were met within 0.4, and nine in ten within 1.1."}, "notes": ["A Grüneisen parameter is −d ln ν/d ln V, and a slope is that times the frequency over the bulk modulus, both at zero pressure and 0 K.", "Under 50 cm⁻¹ neither a Grüneisen parameter nor a slope counts as a value, since a small error in the forces can change them much.", "In our tests, two codes' Grüneisen parameters differed by up to 0.15 for lines above 170 cm⁻¹, and mostly by up to 0.4 for those from 90 to 150, and none under 90 was compared. For a line near 90 cm⁻¹ that pressure softens fast, they were −5.9 and −4.4.", "Polar modes are taken at their transverse frequencies.", "The values leave out spin–orbit coupling.", "The remaining notes are on the crystal's structure and ground state.", "Without spin–orbit coupling, a narrow gap in r²SCAN+rVV10 of a compound of Sb, Te, Hg or Tl can be too wide as well as too narrow."], "structure": {"cell": {"a": 8.127, "b": 7.031, "c": 6.69}, "sites": [["Hg", "2a", 0, 0.1651, 0], ["Zn", "2a", 0, 0.8261, 0.4948], ["Zn", "4b", 0.2495, 0.3357, 0.4927], ["Se", "2a", 0, 0.161, 0.3953], ["Se", "2a", 0, 0.8109, 0.86], ["Se", "4b", 0.2364, 0.6579, 0.3583]], "relaxed_in": "r²SCAN+rVV10", "starting_structure": "a calculated one from the Alexandria database"}, "values": {"highest_mode_slope_cm-1_per_GPa": 6.3, "highest_mode_gruneisen_parameter": 1.78, "least_gruneisen_parameter_of_modes_from_50_cm-1": -0.6, "modes": [{"frequency_cm-1": 30, "symmetry": "A2", "allowed_in": "Raman", "gruneisen_parameter": null, "slope_cm-1_per_GPa": null, "kinetic_energy_and_motion": "Hg 71%, Se 22%"}, {"frequency_cm-1": 33, "symmetry": "A1", "allowed_in": "Raman and infrared", "gruneisen_parameter": null, "slope_cm-1_per_GPa": null, "kinetic_energy_and_motion": "Hg 70%, Se 21%"}, {"frequency_cm-1": 42, "symmetry": "B1", "allowed_in": "Raman and infrared", "gruneisen_parameter": null, "slope_cm-1_per_GPa": null, "kinetic_energy_and_motion": "Hg 47%, Se 27%, Zn 26%"}, {"frequency_cm-1": 42, "symmetry": "B2", "allowed_in": "Raman and infrared", "gruneisen_parameter": null, "slope_cm-1_per_GPa": null, "kinetic_energy_and_motion": "Hg 79%, Se 16%"}, {"frequency_cm-1": 48, "symmetry": "A2", "allowed_in": "Raman", "gruneisen_parameter": null, "slope_cm-1_per_GPa": null, "kinetic_energy_and_motion": "Zn 51%, Se 49%"}, {"frequency_cm-1": 51, "symmetry": "B2", "allowed_in": "Raman and infrared", "gruneisen_parameter": -0.2, "slope_cm-1_per_GPa": -0.2, "kinetic_energy_and_motion": "Hg 52%, Zn 26%, Se 22%"}, {"frequency_cm-1": 51, "symmetry": "A1", "allowed_in": "Raman and infrared", "gruneisen_parameter": 0.2, "slope_cm-1_per_GPa": 0.1, "kinetic_energy_and_motion": "Hg 53%, Zn 24%, Se 23%"}, {"frequency_cm-1": 61, "symmetry": "A1", "allowed_in": "Raman and infrared", "gruneisen_parameter": -0.6, "slope_cm-1_per_GPa": -0.6, "kinetic_energy_and_motion": "Zn 47%, Se 42%"}, {"frequency_cm-1": 70, "symmetry": "A2", "allowed_in": "Raman", "gruneisen_parameter": -0.4, "slope_cm-1_per_GPa": -0.4, "kinetic_energy_and_motion": "Zn 57%, Se 41%"}, {"frequency_cm-1": 72, "symmetry": "B1", "allowed_in": "Raman and infrared", "gruneisen_parameter": -0.5, "slope_cm-1_per_GPa": -0.5, "kinetic_energy_and_motion": "Zn 58%, Se 41%"}, {"frequency_cm-1": 74, "symmetry": "B2", "allowed_in": "Raman and infrared", "gruneisen_parameter": -0.2, "slope_cm-1_per_GPa": -0.2, "kinetic_energy_and_motion": "Zn 57%, Se 42%"}, {"frequency_cm-1": 78, "symmetry": "A2", "allowed_in": "Raman", "gruneisen_parameter": -0.5, "slope_cm-1_per_GPa": -0.6, "kinetic_energy_and_motion": "Zn 61%, Se 36%"}, {"frequency_cm-1": 83, "symmetry": "B1", "allowed_in": "Raman and infrared", "gruneisen_parameter": -0.4, "slope_cm-1_per_GPa": -0.5, "kinetic_energy_and_motion": "Zn 64%, Se 32%"}, {"frequency_cm-1": 86, "symmetry": "A1", "allowed_in": "Raman and infrared", "gruneisen_parameter": -0.3, "slope_cm-1_per_GPa": -0.4, "kinetic_energy_and_motion": "Zn 65%, Se 34%"}, {"frequency_cm-1": 122, "symmetry": "A2", "allowed_in": "Raman", "gruneisen_parameter": 1.0, "slope_cm-1_per_GPa": 1.9, "kinetic_energy_and_motion": "Zn 48%, Se 39%"}, {"frequency_cm-1": 126, "symmetry": "B2", "allowed_in": "Raman and infrared", "gruneisen_parameter": 1.0, "slope_cm-1_per_GPa": 2.0, "kinetic_energy_and_motion": "Se 47%, Zn 45%"}, {"frequency_cm-1": 137, "symmetry": "B2", "allowed_in": "Raman and infrared", "gruneisen_parameter": 0.8, "slope_cm-1_per_GPa": 1.8, "kinetic_energy_and_motion": "Se 48%, Zn 44%"}, {"frequency_cm-1": 144, "symmetry": "B1", "allowed_in": "Raman and infrared", "gruneisen_parameter": 1.2, "slope_cm-1_per_GPa": 2.8, "kinetic_energy_and_motion": "Se 43%, Zn 36%, Hg 20%"}, {"frequency_cm-1": 151, "symmetry": "A1", "allowed_in": "Raman and infrared", "gruneisen_parameter": 1.2, "slope_cm-1_per_GPa": 2.8, "kinetic_energy_and_motion": "Se 46%, Zn 36%, Hg 17%"}, {"frequency_cm-1": 155, "symmetry": "B2", "allowed_in": "Raman and infrared", "gruneisen_parameter": 0.9, "slope_cm-1_per_GPa": 2.2, "kinetic_energy_and_motion": "Se 46%, Zn 45%"}, {"frequency_cm-1": 156, "symmetry": "A1", "allowed_in": "Raman and infrared", "gruneisen_parameter": 1.4, "slope_cm-1_per_GPa": 3.3, "kinetic_energy_and_motion": "Zn 48%, Se 37%, Hg 16%"}, {"frequency_cm-1": 162, "symmetry": "A2", "allowed_in": "Raman", "gruneisen_parameter": 1.6, "slope_cm-1_per_GPa": 4.0, "kinetic_energy_and_motion": "Se 85%"}, {"frequency_cm-1": 170, "symmetry": "A1", "allowed_in": "Raman and infrared", "gruneisen_parameter": 1.31, "slope_cm-1_per_GPa": 3.5, "kinetic_energy_and_motion": "Se 95%"}, {"frequency_cm-1": 173, "symmetry": "B2", "allowed_in": "Raman and infrared", "gruneisen_parameter": 1.46, "slope_cm-1_per_GPa": 4.0, "kinetic_energy_and_motion": "Se 80%"}, {"frequency_cm-1": 180, "symmetry": "B1", "allowed_in": "Raman and infrared", "gruneisen_parameter": 1.46, "slope_cm-1_per_GPa": 4.1, "kinetic_energy_and_motion": "Se 98%"}, {"frequency_cm-1": 180, "symmetry": "B2", "allowed_in": "Raman and infrared", "gruneisen_parameter": 1.69, "slope_cm-1_per_GPa": 4.8, "kinetic_energy_and_motion": "Se 72%, Zn 23%"}, {"frequency_cm-1": 182, "symmetry": "A1", "allowed_in": "Raman and infrared", "gruneisen_parameter": 1.65, "slope_cm-1_per_GPa": 4.7, "kinetic_energy_and_motion": "Se 64%, Zn 36%; stretches Zn–Se"}, {"frequency_cm-1": 186, "symmetry": "A1", "allowed_in": "Raman and infrared", "gruneisen_parameter": 1.76, "slope_cm-1_per_GPa": 5.2, "kinetic_energy_and_motion": "Zn 51%, Se 47%; stretches Zn–Se"}, {"frequency_cm-1": 189, "symmetry": "B1", "allowed_in": "Raman and infrared", "gruneisen_parameter": 1.52, "slope_cm-1_per_GPa": 4.5, "kinetic_energy_and_motion": "Zn 63%, Se 36%; stretches Zn–Se"}, {"frequency_cm-1": 195, "symmetry": "A1", "allowed_in": "Raman and infrared", "gruneisen_parameter": 1.45, "slope_cm-1_per_GPa": 4.4, "kinetic_energy_and_motion": "Se 64%, Zn 36%; stretches Zn–Se"}, {"frequency_cm-1": 203, "symmetry": "A2", "allowed_in": "Raman", "gruneisen_parameter": 2.08, "slope_cm-1_per_GPa": 6.6, "kinetic_energy_and_motion": "Se 51%, Zn 49%; stretches Zn–Se"}, {"frequency_cm-1": 205, "symmetry": "B2", "allowed_in": "Raman and infrared", "gruneisen_parameter": 1.6, "slope_cm-1_per_GPa": 5.2, "kinetic_energy_and_motion": "Zn 55%, Se 45%; stretches Zn–Se"}, {"frequency_cm-1": 207, "symmetry": "B1", "allowed_in": "Raman and infrared", "gruneisen_parameter": 2.05, "slope_cm-1_per_GPa": 6.7, "kinetic_energy_and_motion": "Se 54%, Zn 46%; stretches Zn–Se"}, {"frequency_cm-1": 209, "symmetry": "B2", "allowed_in": "Raman and infrared", "gruneisen_parameter": 1.78, "slope_cm-1_per_GPa": 5.8, "kinetic_energy_and_motion": "Zn 52%, Se 48%; stretches Zn–Se"}, {"frequency_cm-1": 211, "symmetry": "A2", "allowed_in": "Raman", "gruneisen_parameter": 1.84, "slope_cm-1_per_GPa": 6.1, "kinetic_energy_and_motion": "Se 53%, Zn 47%; stretches Zn–Se"}, {"frequency_cm-1": 213, "symmetry": "A1", "allowed_in": "Raman and infrared", "gruneisen_parameter": 2.04, "slope_cm-1_per_GPa": 6.8, "kinetic_energy_and_motion": "Se 56%, Zn 44%; stretches Zn–Se"}, {"frequency_cm-1": 213, "symmetry": "B2", "allowed_in": "Raman and infrared", "gruneisen_parameter": 1.79, "slope_cm-1_per_GPa": 6.0, "kinetic_energy_and_motion": "Se 68%, Zn 32%; stretches Zn–Se"}, {"frequency_cm-1": 214, "symmetry": "B1", "allowed_in": "Raman and infrared", "gruneisen_parameter": 1.89, "slope_cm-1_per_GPa": 6.4, "kinetic_energy_and_motion": "Se 59%, Zn 41%; stretches Zn–Se"}, {"frequency_cm-1": 216, "symmetry": "B2", "allowed_in": "Raman and infrared", "gruneisen_parameter": 1.8, "slope_cm-1_per_GPa": 6.1, "kinetic_energy_and_motion": "Se 61%, Zn 39%; stretches Zn–Se"}, {"frequency_cm-1": 216, "symmetry": "A2", "allowed_in": "Raman", "gruneisen_parameter": 1.72, "slope_cm-1_per_GPa": 5.9, "kinetic_energy_and_motion": "Se 58%, Zn 42%; stretches Zn–Se"}, {"frequency_cm-1": 218, "symmetry": "A2", "allowed_in": "Raman", "gruneisen_parameter": 1.93, "slope_cm-1_per_GPa": 6.6, "kinetic_energy_and_motion": "Se 66%, Zn 34%; stretches Zn–Se"}, {"frequency_cm-1": 220, "symmetry": "B1", "allowed_in": "Raman and infrared", "gruneisen_parameter": 1.95, "slope_cm-1_per_GPa": 6.8, "kinetic_energy_and_motion": "Se 64%, Zn 35%; stretches Zn–Se"}, {"frequency_cm-1": 222, "symmetry": "A1", "allowed_in": "Raman and infrared", "gruneisen_parameter": 1.97, "slope_cm-1_per_GPa": 6.9, "kinetic_energy_and_motion": "Se 62%, Zn 37%; stretches Zn–Se"}, {"frequency_cm-1": 224, "symmetry": "A1", "allowed_in": "Raman and infrared", "gruneisen_parameter": 1.9, "slope_cm-1_per_GPa": 6.7, "kinetic_energy_and_motion": "Se 66%, Zn 34%; stretches Zn–Se"}, {"frequency_cm-1": 228, "symmetry": "B2", "allowed_in": "Raman and infrared", "gruneisen_parameter": 1.78, "slope_cm-1_per_GPa": 6.3, "kinetic_energy_and_motion": "Se 61%, Zn 39%; stretches Zn–Se"}], "bulk_modulus_GPa": 64, "percent_change_of_axes_for_1_percent_of_volume": {"a": 0.36, "b": 0.35, "c": 0.29}}, "ground_state": {"method": "r²SCAN+rVV10", "program": "dft", "energy_above_hull_meV_per_atom": 15, "magnetic_order": "none"}, "notes_on_the_results": {"notes": ["A separate calculation of its harmonic spectrum, by frozen waves, found no imaginary mode at its own wavevectors."]}, "run_times": {"this_property": ["r²SCAN+rVV10 relaxation in a fixed cell, 6 runs (16 atoms, 96 k-points): from 19 s (1 step) to 59 s (5 steps) on 16 vCPUs (AMD EPYC), summing to 4.0 min.", "r²SCAN+rVV10 finite-difference Γ-point phonons with their ground state (16 atoms, 72 k-points): 5.4 min on 16 vCPUs (AMD EPYC).", "r²SCAN+rVV10 finite-difference Γ-point phonons with their ground state, 3 runs (16 atoms, 240 k-points): 7.8 to 8.6 min each on 16 vCPUs (AMD EPYC), summing to 25 min.", "Together these used 9.1 vCPU-hours."]}}